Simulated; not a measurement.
{"formula": "NbCuSi", "space_group": "P4/nmm", "property": "orbital make-up of the electronic states", "method": {"name": "r²SCAN, with Löwdin's projections of the states", "program": "our DFT code", "known_error": "In our tests on 61 crystals, our DFT code and VASP agreed within 0.05 eV on a centre and 1 point on a share nine times in ten, but another choice of orbitals often changes a share by 10 to 60% of itself, and typically moves a centre by 0.1 eV, or by 0.3 for an early metal's d and 0.7 for a metal's p."}, "notes": ["Our DFT code projects the states on free atoms' orbitals, made orthogonal by Löwdin's method, and our own script averages over energy, so counts and shares are approximate.", "A shell's centre is the mean energy of the middle 80% of its filled states, over all its element's atoms, and its marks are the means around their 10% and 90% points. Its count includes its share of the bonds, so a formally empty shell has one too.", "Energies are from the Fermi level, and states are counted down to −12 eV, or −17 for Nb 4d and Si 3p. A shell may have gaps between its marks, so its centre is a mean and needn't be a level. Weight in a distant band can pull a mark far out, and the centre too.", "Densities of states are of both spins, and are converged to about 5%, except beside narrow peaks and in dips. Those at the Fermi level are averaged over about 0.1 eV, so beside a steep edge they take in its tail.", "The rest of the states lies in shells that aren't named, such as most elements' outer s, or in no orbital, as between the atoms. Most metals' empty p shells aren't projected on, so their neighbours' counts and shares take in part of that weight."], "values": {"filled_shells": {"Nb 4d": {"electrons_per_atom": 4.5, "centre_eV": -2.68, "lower_mark_eV": -6.4, "upper_mark_eV": -0.7}, "Cu 3d": {"electrons_per_atom": 9.7, "centre_eV": -4.14, "lower_mark_eV": -5.5, "upper_mark_eV": -2.6}, "Si 3p": {"electrons_per_atom": 3.1, "centre_eV": -4.15, "lower_mark_eV": -6.7, "upper_mark_eV": -1.7}}, "states_at_the_fermi_level_per_eV_per_atom": 0.15, "mean_states_per_eV_per_atom_in_ranges_from_the_fermi_level": {"−1.5 to 0 eV": 0.39, "−0.3 to 0 eV": 0.19, "0 to 0.3 eV": 0.12, "0 to 1.5 eV": 0.44}, "shares_at_the_fermi_level_percent": {"Nb 4d": 77, "Si 3p": 10, "Cu 3d": 6, "the rest": 7}, "states_at_the_fermi_level_per_eV_per_atom_of_its_element": {"Nb 4d": 0.34, "Cu 3d": 0.027, "Si 3p": 0.044}}, "structure": {"origin_choice": 2, "cell": {"a": 3.561, "c": 6.589}, "sites": [["Nb", "2c", 0.25, 0.25, 0.3625], ["Cu", "2a", 0.75, 0.25, 0], ["Si", "2c", 0.25, 0.25, 0.7597]], "relaxed_in": "r²SCAN", "starting_structure": "a calculated one from the Open Quantum Materials Database"}, "ground_state": {"method": "r²SCAN", "program": "our DFT code", "energy_above_hull_meV_per_atom": 0, "magnetic_order": "none"}, "notes_on_the_results": {"notes": ["Within 1.5 eV of the Fermi level the density of states, per eV and atom and averaged over about 0.1 eV, is highest (0.84) at the upper end of that range. Within 1.5 eV of the Fermi level it is lowest (0.10) at +0.10 eV."]}, "run_times": {"this_property": ["Our DFT code, r²SCAN single point with density of states (6 atoms, 600 k-points, 3,240-point k-mesh for the density of states): 22 s on 4 vCPUs (AMD EPYC)."]}}